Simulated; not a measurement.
{"series": "MoOCl4* → MoCl4* + O* on tetragonal MoSi₂(112)", "what_changes": "the layer that covers the face", "about": "These values are gathered from the members' own records, and the series may have further members that aren't given here. A pair of members is compared in the methods that have both. The methods disagree on it if two put it in opposite orders, each by more than any stated margin, and it's otherwise too close to tell if one is within that margin. Signs are counted likewise. A percentage is null where the mean size is within the margin. Agreement between methods doesn't show that they're right.", "quantities": [{"quantity": "the top above the free molecule, in eV", "methods_and_checks": ["Plane-wave PAW DFT. rev-vdW-DF2 made the structures and vibrations, from starts that learned potentials proposed, and r²SCAN+rVV10, optB88-vdW and RPBE are single points on those structures. optB88-vdW is close kin to rev-vdW-DF2, so their agreement shows little. RPBE has no dispersion, so it binds large fragments too weakly, to the slab and to each other. A star marks what is adsorbed. Energies are electronic, with no zero-point energy unless they say so. PET-MAD ran with D3 dispersion. A covered cell keeps its whole layer, and no barrier to getting through that is counted. Against 15 barriers of small molecules on Ru, Rh, Ir and NiAl, derived from measurements (three are those of functionals that match molecular beams, one of them RPBE), the mean absolute error was 0.41 eV (46% of the mean size) in rev-vdW-DF2, 0.50 (55%) in r²SCAN+rVV10, 0.35 (39%) in optB88-vdW and 0.16 (18%) in RPBE. On average rev-vdW-DF2 put the 7 from the gas 0.56 eV (77%) too low, the 5 splittings on the surface 0.29 eV (31%) too low and the 3 recombinations 0.28 eV (22%) too high. In rev-vdW-DF2, 29 differences between them of over 0.2 eV (0.87 on average) were 58% off, and 86% had the right sign. So rev-vdW-DF2 missed our pass mark (0.2 eV and 25%, with differences under 50% off and 85% right in sign). RPBE met it. Trends between faces are barely tested. No measured case had a halogen, a precursor or a large ligand, or was on Mo or a silicide. That check is of clean faces. Among spectators only two values were checked, water's binding among O on Ru and CO's barrier to burning among O on Rh (with 0.44 of a layer, against the measured 0.5), and the mean absolute error was 0.18 eV (20% of the mean size) in rev-vdW-DF2, 0.33 (37%) in r²SCAN+rVV10, 0.18 (21%) in optB88-vdW and 0.27 (30%) in RPBE. These are too few for a pass."], "members": [{"member": "none", "note": "On the lowest proposed path DFT couldn't converge this step's saddle, so the barrier is only an estimate, which may be too high or too low.", "rev-vdW-DF2": -2.67, "r²SCAN+rVV10": -3.13, "optB88-vdW": -2.79, "RPBE": -0.91}, {"member": "N(CH3)2*, 4 in the cell, or 3.2 a nm²", "note": "On the lowest proposed path DFT couldn't converge this step's saddle, so the barrier is only an estimate, which may be too high or too low. Its own record lists doubts.", "rev-vdW-DF2": -2.59, "r²SCAN+rVV10": -2.87, "optB88-vdW": -2.79, "RPBE": 0.18}, {"member": "I*, 7 in the cell, or 5.6 a nm²", "note": "Its own record lists doubts. ", "r²SCAN+rVV10": -0.11, "optB88-vdW": 0.11, "RPBE": 3.07}, {"member": "CH3*, 8 in the cell, or 6.5 a nm²", "note": "Its own record lists doubts. ", "r²SCAN+rVV10": -0.29, "optB88-vdW": -0.28, "RPBE": 2.51}, {"member": "Cl*, 8 in the cell, or 6.5 a nm²", "note": "On the lowest proposed path DFT found no saddle, and its start relaxed straight to the products. Its own record lists doubts. ", "rev-vdW-DF2": -0.62, "r²SCAN+rVV10": -1.19, "optB88-vdW": -0.7, "RPBE": 2.23}, {"member": "H*, 9 in the cell, or 7.3 a nm²", "note": "Its own record lists doubts. ", "rev-vdW-DF2": -1.16, "r²SCAN+rVV10": -1.54, "optB88-vdW": -1.2, "RPBE": 0.89}, {"member": "O*, 15 in the cell, or 12.1 a nm²", "note": "Its own record lists doubts. ", "rev-vdW-DF2": 0.73, "r²SCAN+rVV10": 0.16, "optB88-vdW": 0.58, "RPBE": 1.57}, {"member": "Si*, 21 in the cell, or 16.9 a nm²", "note": "On the lowest proposed path DFT couldn't converge this step's saddle, so the barrier is only an estimate, which may be too high or too low. Its own record lists doubts. ", "rev-vdW-DF2": -2.65, "r²SCAN+rVV10": -3.24, "optB88-vdW": -2.74, "RPBE": -0.9}, {"member": "Mo*, 24 in the cell, or 19.4 a nm²", "note": "Its own record lists doubts.", "rev-vdW-DF2": -7.1, "r²SCAN+rVV10": -7.83, "optB88-vdW": -7.08, "RPBE": -5.23}]}]}